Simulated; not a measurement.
{"fragment": "CH3N(C)CH2", "formula": "C3H5N", "face": "Rh(111)", "about": "Part of a network of reactions for the thermal atomic layer deposition of Rh on itself. The slab was cut from the crystal at rev-vdW-DF2's lattice (a = 3.811 Å), and is 6.6 Å thick, with its lowest 50% of atoms held. In rev-vdW-DF2's tests of this slab with Cl, CO and an adatom, a finer k-mesh than the energies' moved an energy of adsorption by up to 0.01 eV (0.6%), a wider cell (where the site was the same) by 0.04 eV (2.1%), and more held layers by 0.06 eV (3.0%), where the percentages are of those energies' mean size. The clean slab has no moment in rev-vdW-DF2, but r²SCAN+rVV10 has a magnetic state that is 3 meV an atom lower, which isn't used.", "method": "Plane-wave PAW DFT. rev-vdW-DF2 made the structures and vibrations, from starts that learned potentials proposed, and r²SCAN+rVV10, optB88-vdW and RPBE are single points on those structures. optB88-vdW is close kin to rev-vdW-DF2, so their agreement shows little, and RPBE has no dispersion, so it binds large fragments too weakly. A star marks what is adsorbed. Each fragment is alone in its cell on a clean face, where a film that grows is crowded and rough. Energies are electronic, with no zero-point energy unless they say so. The slab is Rh64, with its lowest 32 atoms held, in a cell of 1.01 nm² by 25 Å, with a dipole correction. Its k-mesh is 2×2 shifted for structures and 3×3 shifted for energies, which are extrapolated from a Gaussian smearing of 0.2 eV. Each energy had a search for lower electronic states. rev-vdW-DF2's also tested for a magnet, and the other methods have spin only where it found one. Free molecules and solids were relaxed in rev-vdW-DF2 too, in cells and meshes of their own, and each method has one cutoff for them and the slab. Atoms count as bonded within 1.22 times the sum of their covalent radii plus 0.1 Å, and hollows of different stacking aren't told apart. Wavenumbers are with the slab held still, so by the reduced mass the stretch of a bond to one of its atoms is too low, by up to about half where that atom is much the lighter.", "search": "The learned potential PET-MAD relaxed 112 starts, which were made by docking it at random sites. It then tried 64 changes to the lowest. Another learned potential relaxed 144 more starts. DFT relaxed 4 of the proposed structures.", "known_errors": ["Against 9 binding energies of H, O and small molecules on Ru, Rh and Ir, derived from measurements, the mean absolute error was 0.33 eV (29% of the mean size) in rev-vdW-DF2, 0.49 (43%) in r²SCAN+rVV10, 0.33 (29%) in optB88-vdW and 0.29 (25%) in RPBE. In rev-vdW-DF2, all of them were too strong. RPBE's error is mostly that of NH₃ and two alkanes, which it binds too weakly or not at all. In rev-vdW-DF2, 7 differences between them of over 0.2 eV (0.61 on average) were 25% off, and 100% had the right sign. So rev-vdW-DF2 missed our pass mark (0.2 eV and 25%, with differences under 50% off and 85% right in sign). Trends between faces are barely tested. No measured case had a halogen, a precursor or a large ligand, or was on Mo or a compound.", "A random 75 early fragments were searched again, about three times as hard and from another seed. In rev-vdW-DF2 that found a state over 0.1 eV lower (3% of a mean formation energy) in 6 of them, by at most 0.8 eV. The larger ones among them had had about 50 to 65 starts on PET-MAD, where later ones have 112."], "first_starts_that_became_something_else_on_PET-MAD": {"cyclo[CCH2N(CH3)]*": 1, "CH3NC* + CH2*": 1}, "formation_energy_eV": {"reaction": "3 CH4(g) + NH3(g) → CH3N(C)CH2* + 5 H2(g)", "rev-vdW-DF2": 2.81, "r²SCAN+rVV10": 3.06, "optB88-vdW": 2.86, "RPBE": 4.41, "range": "1.60 eV, 49% of their mean size (0.25 eV without RPBE)", "signs": "agree"}, "in_rev-vdW-DF2": {"bonded": "C to 3 Rh; N to 1 Rh; C to 1 Rh", "bonds_to_the_slab_Å": {"C1–Rh(s)": [1.94, 1.98, 2.04], "N2–Rh(s)": [2.21], "C3–Rh(s)": [2.1]}, "own_bonds_Å": {"C1–N2": 1.39, "N2–C3": 1.48, "C3–H4": 1.1, "C3–H5": 1.1, "N2–C6": 1.47, "C6–H7": 1.1, "C6–H8": 1.1, "C6–H9": 1.1}, "bader_charge_e": -0.27, "bader_charges_e": {"C1": 0.07, "N2": -1.01, "C3": 0.16, "H4": 0.03, "H5": 0.04, "C6": 0.32, "H7": 0.05, "H8": 0.03, "H9": 0.04}, "work_function_eV": {"clean": 5.43, "with_it": 4.49}, "d_band_centre_of_the_bonded_atoms_when_clean_eV": -1.77, "largest_move_of_a_slab_atom_Å": 0.19, "wavenumbers_cm-1": "106 143 189 209 305 310 355 475 541 619 661 803 963 1052 1079 1110 1158 1262 1379 1404 1424 1438 2935 2938 3014 3015 3045", "poses_and_their_eV_above_it_on_the_structures_mesh": [["C to 3 Rh; N to 1 Rh; C to 1 Rh", 0.0], ["C to 3 Rh; N to 1 Rh; C to 1 Rh", 0.06], ["C to 3 Rh; C to 1 Rh", 0.08], ["C to 3 Rh; C to 1 Rh", 0.17]], "structure_Å": "C1 0.00 0.00 1.19; N2 -0.71 -0.81 2.08; C3 -0.28 -2.22 2.13; H4 -1.05 -2.79 2.68; H5 0.71 -2.30 2.61; C6 -1.47 -0.25 3.20; H7 -1.76 0.78 2.96; H8 -0.85 -0.27 4.11; H9 -2.37 -0.85 3.36; Rh(s) -1.51 -0.70 0.02; Rh(s) -0.09 1.67 0.15; Rh(s) 1.37 -0.72 0.02; Rh(s) -0.10 -2.99 0.19"}, "run_times": ["a search for a fragment's poses with the learned potential PET-MAD (73 atoms): 464 s on 16 vCPUs (AMD EPYC).", "relaxations with a learned potential, and not DFT (73 atoms): 16 s on one shared H100.", "rev-vdW-DF2 relaxation of a slab, 5 runs (64 to 73 atoms): 27 to 924 s each on 16 vCPUs (AMD EPYC, Intel Xeon).", "rev-vdW-DF2 single point on a slab, with a search for lower electronic states, 3 runs (64 to 73 atoms): 18 to 305 s each on 16 vCPUs (AMD EPYC).", "r²SCAN+rVV10 single point on a slab, with a search for lower electronic states, 2 runs (64 to 73 atoms): 101 to 202 s each on 16 vCPUs (AMD EPYC).", "optB88-vdW single point on a slab, with a search for lower electronic states, 2 runs (64 to 73 atoms): 40 to 56 s each on 16 vCPUs (AMD EPYC).", "RPBE single point on a slab, with a search for lower electronic states, 2 runs (64 to 73 atoms): 29 to 70 s each on 16 vCPUs (AMD EPYC, Intel Xeon).", "rev-vdW-DF2 force constants of an adsorbate by finite differences in the DFT code, 2 runs (73 atoms): 563 to 565 s each on 16 vCPUs (AMD EPYC)."]}